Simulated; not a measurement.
{"formula": "Ta3NbMn4", "space_group": "Pmmm", "property": "Bader charges", "method": {"name": "r²SCAN, with Bader's analysis of the density", "program": "our DFT code", "known_error": "In our tests on over 100 crystals, our DFT code's and VASP's mean charges of an element differed by 0.01 e in the median, and by about 0.3 e at most, in perchlorates, where our DFT code's match a calculation with all the electrons."}, "notes": ["A Bader charge is not an oxidation state: in a salt it's usually smaller, and in an alloy it also counts how the atoms share the space.", "Our own script averages the atoms' charges, and gives any maximum of the density on a bond between two like atoms of a non-metal or metalloid to those atoms.", "Electrons between the atoms, as in an electride, count as an atom's unless the density has a maximum there.", "The values leave out spin–orbit coupling."], "values": {"mean_charges_e": {"Ta": 0.72, "Nb": 0.79, "Mn": -0.74}, "mean_basin_volumes_Å3": {"Ta": 14.6, "Nb": 13.9, "Mn": 13.8}}, "structure": {"cell": {"a": 3.045, "b": 4.309, "c": 8.619}, "sites": [["Ta", "1a", 0, 0, 0], ["Ta", "2r", 0, 0.5, 0.2496], ["Nb", "1c", 0, 0, 0.5], ["Mn", "1f", 0.5, 0.5, 0], ["Mn", "1h", 0.5, 0.5, 0.5], ["Mn", "2s", 0.5, 0, 0.2495]], "relaxed_in": "r²SCAN", "starting_structure": "a calculated one from the Alexandria database"}, "ground_state": {"method": "r²SCAN", "program": "our DFT code", "energy_above_hull_meV_per_atom": 13, "magnetic_order": "none"}, "run_times": {"this_property": ["Our DFT code, r²SCAN single point with Bader charges (8 atoms, 704 k-points): 53 s on 4 vCPUs (AMD EPYC)."]}}